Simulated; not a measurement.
{"formula": "CsCdAlF6", "space_group": "Imma", "property": "Bader charges", "method": {"name": "r²SCAN, with Bader's analysis of the density", "program": "our DFT code", "known_error": "In our tests on over 100 crystals, our DFT code's and VASP's mean charges of an element differed by 0.01 e in the median, and by about 0.3 e at most, in perchlorates, where our DFT code's match a calculation with all the electrons."}, "notes": ["Sites are numbered by element in the order of the structure's list, and are given only where an element's atoms differ by 0.05 e or more.", "A Bader charge is not an oxidation state: in a salt it's usually smaller, and in an alloy it also counts how the atoms share the space.", "Our own script averages the atoms' charges, and gives any maximum of the density on a bond between two like atoms of a non-metal or metalloid to those atoms.", "The remaining notes are on the crystal's structure and ground state.", "The gap of a halide in r²SCAN is typically 25 to 35% too narrow, by our tests."], "structure": {"cell": {"a": 7.248, "b": 7.657, "c": 10.259}, "sites": [["Cs", "4e", 0, 0.25, 0.6048], ["Cd", "4a", 0, 0, 0], ["Al", "4c", 0.25, 0.25, 0.25], ["F", "4e", 0, 0.25, 0.261], ["F", "4e", 0, 0.25, 0.8987], ["F", "16j", 0.2402, 0.0841, 0.1261]], "relaxed_in": "r²SCAN", "starting_structure": "a calculated one from the Alexandria database"}, "values": {"mean_charges_e": {"Cs": 0.94, "Cd": 1.52, "Al": 2.64, "F": -0.85}, "charges_of_unlike_sites_e": {"F1": -0.9, "F2": -0.78, "F3": -0.86}, "mean_basin_volumes_Å3": {"Cs": 36.7, "Cd": 14.3, "Al": 3.0, "F": 14.7}}, "ground_state": {"method": "r²SCAN", "program": "our DFT code", "energy_above_hull_meV_per_atom": 0, "magnetic_order": "none"}, "run_times": {"this_property": ["Our DFT code, r²SCAN single point with Bader charges (18 atoms, 5×5×5 k-mesh): 43 s on 4 vCPUs (Intel Xeon)."]}}